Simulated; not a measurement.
{"material": "Tl(0001) on Sc-ended ScB₂(0001) (aluminium diboride structure)", "family": "metal films on borides", "design": {"metal": "Tl(0001)", "substrate": "ScB2(0001):Sc"}, "interface": "Tl(0001) on Sc-ended ScB₂(0001) (aluminium diboride structure)", "metal_structure": "hcp", "model": "A clean film on a clean face, at 0 K. It is strained to a common cell with at least six of its atoms to a layer, and never to a smaller one or a multiple of that, even where the two lattices match, so it usually meets the face at many different sites. The work of adhesion is the work to part them, or twice the metal's surface energy if that is less. The contact angle follows from it by the Young–Dupré equation.", "method": "r²SCAN+rVV10 with PAW at 450 eV, in the DFT code. The learned potential PET-MAD searched for the face's reconstruction and the film's placing, and DFT relaxed the lowest that it found, with the ceramic's lower half held and the film's outer layers rigid. There is no dipole correction. Each material's crystal and surface energy, and an insulator's band edges, were calculated once beforehand, and aren't among this design's timed runs.", "check_against_measurements": {"summary": "The work of adhesion was compared with published wetting, mostly read at second hand (Samsonov 1973, Passerone 2006 and 2007, and others). Nearly all is of liquid drops, whose works were divided by 0.78, the median ratio of the liquids' measured tensions to the calculated surface energies. On 18 pairs, changes were 1.21 J/m² off, against 1.36 for predicting none. All 18 were calculated to wet fully, though 13 were measured at over 90°, perhaps on oxidised faces. Each value is then twice the metal's surface energy, whatever the substrate. With one disputed pair, Cu on TiB₂, the method is no better than predicting no change. The height is unchecked. Those pairs are all on TiB₂, ZrB₂ and HfB₂, so the other borides are unchecked, as are films of Sb, Bi and compounds.", "properties": {"work of adhesion": {"bar": "missed, with an error in a change of 1.21 J/m² where at most 0.45 was allowed, and 55% of signs right where 80% were needed", "least_change_taken_as_resolved": "1.3 J/m²"}}}, "warnings": ["This face's ending names its highest atoms, or an ionic crystal's highest cation, which needn't make up its whole outer plane."], "work_of_adhesion_J_per_m2": 0.94, "work_to_part_J_per_m2": 1.74, "work_to_part_before_sides_relax_J_per_m2": 1.85, "work_to_part_by_PET_MAD_J_per_m2": 1.66, "given_back_as_sides_relax_J_per_m2": {"film": 0.09, "ceramic": 0.02}, "contact_angle_degrees": 0, "metal_surface_energy_J_per_m2": 0.47, "ceramic_surface_energy_mean_of_both_faces_J_per_m2": 3.67, "first_layer_above_highest_ceramic_atom_angstrom": 2.59, "first_layer_to_nearest_ceramic_atom": {"Tl–B": {"least_angstrom": 4.28, "mean_angstrom": 4.36, "film_atoms": 7, "film_atoms_near_the_least": 6, "near_means_within_angstrom": 0.35}, "Tl–Sc": {"least_angstrom": 2.88, "mean_angstrom": 2.99, "film_atoms": 7, "film_atoms_near_the_least": 7, "near_means_within_angstrom": 0.35}}, "in_the_top_angstrom_of_a_cell_of_the_bare_face": "1 Sc", "area_angstrom2": 76.8, "film_principal_strains": [0.0203, 0.0203], "angle_as_laid_between_film_shortest_in_plane_bond_and_face_shortest_repeat_degrees": 19.1, "k_mesh": [3, 3, 1], "crystals": ["ScB₂ is indexed in P6/mmm, with a = 3.139 Å, c = 3.518 Å, as DFT relaxed it. It started from the Crystallography Open Database's entry 1510831, which PET-MAD relaxed first."], "structure_relaxed_by_PET_MAD": {"cell_angstrom": [[9.418, 0.0, 0.0], [-4.709, 8.156, 0.0], [0.0, 0.0, 30.485]], "elements": ["B", "B", "B", "B", "B", "B", "B", "B", "B", "B", "B", "B", "B", "B", "B", "B", "B", "B", "Sc", "Sc", "Sc", "Sc", "Sc", "Sc", "Sc", "Sc", "Sc", "B", "B", "B", "B", "B", "B", "B", "B", "B", "B", "B", "B", "B", "B", "B", "B", "B", "B", "Sc", "Sc", "Sc", "Sc", "Sc", "Sc", "Sc", "Sc", "Sc", "B", "B", "B", "B", "B", "B", "B", "B", "B", "B", "B", "B", "B", "B", "B", "B", "B", "B", "Sc", "Sc", "Sc", "Sc", "Sc", "Sc", "Sc", "Sc", "Sc", "Tl", "Tl", "Tl", "Tl", "Tl", "Tl", "Tl", "Tl", "Tl", "Tl", "Tl", "Tl", "Tl", "Tl", "Tl", "Tl", "Tl", "Tl", "Tl", "Tl", "Tl", "Tl", "Tl", "Tl", "Tl", "Tl", "Tl", "Tl"], "positions_angstrom": [[-0.004, 1.812, 5.5], [-1.574, 4.531, 5.5], [-3.143, 7.249, 5.5], [3.136, 1.812, 5.5], [1.566, 4.531, 5.5], [-0.004, 7.249, 5.5], [6.275, 1.812, 5.5], [4.705, 4.531, 5.5], [3.136, 7.249, 5.5], [1.569, 0.903, 5.5], [-0.0, 3.622, 5.5], [-1.57, 6.34, 5.5], [4.709, 0.903, 5.5], [3.139, 3.622, 5.5], [1.569, 6.34, 5.5], [7.848, 0.903, 5.5], [6.278, 3.622, 5.5], [4.709, 6.34, 5.5], [4.708, 8.155, 7.097], [7.847, 2.717, 7.097], [6.277, 5.436, 7.097], [-1.571, 8.155, 7.097], [1.568, 2.717, 7.097], [-0.002, 5.436, 7.097], [1.568, 8.155, 7.097], [4.708, 2.717, 7.097], [3.138, 5.436, 7.097], [-0.0, 1.812, 8.917], [-1.57, 4.531, 8.917], [-3.139, 7.25, 8.917], [3.139, 1.812, 8.917], [1.57, 4.531, 8.917], [-0.0, 7.25, 8.917], [6.279, 1.812, 8.917], [4.709, 4.531, 8.917], [3.139, 7.25, 8.917], [1.57, 0.906, 8.917], [-0.0, 3.625, 8.917], [-1.57, 6.344, 8.917], [4.709, 0.906, 8.917], [3.139, 3.625, 8.917], [1.57, 6.344, 8.917], [7.848, 0.906, 8.917], [6.279, 3.625, 8.917], [4.709, 6.344, 8.917], [-0.0, 0.004, 10.676], [-1.572, 2.721, 10.675], [-3.143, 5.442, 10.674], [3.139, 0.007, 10.675], [1.569, 2.72, 10.675], [-0.001, 5.441, 10.674], [6.281, 0.004, 10.674], [4.709, 2.723, 10.676], [3.141, 5.44, 10.675], [-0.005, 1.812, 12.464], [-1.586, 4.534, 12.464], [-3.14, 7.261, 12.465], [3.141, 1.82, 12.478], [1.57, 4.523, 12.464], [0.006, 7.26, 12.461], [6.278, 1.813, 12.478], [4.707, 4.53, 12.478], [3.146, 7.245, 12.466], [1.57, 0.91, 12.478], [-0.007, 3.617, 12.465], [-1.578, 6.357, 12.462], [4.721, 0.912, 12.464], [3.138, 3.618, 12.466], [1.579, 6.341, 12.462], [7.854, 0.904, 12.478], [6.272, 3.631, 12.464], [4.708, 6.346, 12.476], [0.01, 0.002, 14.204], [-1.591, 2.738, 14.17], [-3.141, 5.473, 14.177], [3.176, 0.024, 14.16], [1.544, 2.718, 14.184], [-0.015, 5.443, 14.101], [6.311, -0.025, 14.169], [4.722, 2.72, 14.207], [3.129, 5.407, 14.176], [6.384, 3.988, 16.806], [3.47, 6.812, 16.803], [4.419, 10.065, 16.757], [0.342, 5.401, 16.995], [6.748, 7.462, 16.798], [-1.708, 11.416, 16.793], [0.5, 8.924, 16.824], [0.146, 10.856, 19.47], [2.269, 5.054, 19.518], [2.788, 8.603, 19.375], [8.243, 3.806, 19.474], [5.505, 6.096, 19.411], [6.279, 9.686, 19.354], [-0.583, 7.359, 19.502], [6.193, 4.24, 22.226], [3.502, 6.571, 22.226], [4.175, 10.067, 22.226], [0.139, 5.406, 22.226], [6.866, 7.736, 22.226], [-1.88, 11.232, 22.226], [0.812, 8.901, 22.226], [0.139, 10.843, 24.985], [2.157, 5.017, 24.985], [2.83, 8.513, 24.985], [8.212, 3.852, 24.985], [5.521, 6.183, 24.985], [6.193, 9.678, 24.985], [-0.534, 7.348, 24.985]]}, "structure_relaxed_by_DFT": {"cell_angstrom": [[9.418, 0.0, 0.0], [-4.709, 8.156, 0.0], [0.0, 0.0, 30.485]], "elements": ["B", "B", "B", "B", "B", "B", "B", "B", "B", "B", "B", "B", "B", "B", "B", "B", "B", "B", "Sc", "Sc", "Sc", "Sc", "Sc", "Sc", "Sc", "Sc", "Sc", "B", "B", "B", "B", "B", "B", "B", "B", "B", "B", "B", "B", "B", "B", "B", "B", "B", "B", "Sc", "Sc", "Sc", "Sc", "Sc", "Sc", "Sc", "Sc", "Sc", "B", "B", "B", "B", "B", "B", "B", "B", "B", "B", "B", "B", "B", "B", "B", "B", "B", "B", "Sc", "Sc", "Sc", "Sc", "Sc", "Sc", "Sc", "Sc", "Sc", "Tl", "Tl", "Tl", "Tl", "Tl", "Tl", "Tl", "Tl", "Tl", "Tl", "Tl", "Tl", "Tl", "Tl", "Tl", "Tl", "Tl", "Tl", "Tl", "Tl", "Tl", "Tl", "Tl", "Tl", "Tl", "Tl", "Tl", "Tl"], "positions_angstrom": [[-0.004, 1.812, 5.5], [-1.574, 4.531, 5.5], [-3.143, 7.249, 5.5], [3.136, 1.812, 5.5], [1.566, 4.531, 5.5], [-0.004, 7.249, 5.5], [6.275, 1.812, 5.5], [4.705, 4.531, 5.5], [3.136, 7.249, 5.5], [1.569, 0.903, 5.5], [-0.0, 3.622, 5.5], [-1.57, 6.34, 5.5], [4.709, 0.903, 5.5], [3.139, 3.622, 5.5], [1.569, 6.34, 5.5], [7.848, 0.903, 5.5], [6.278, 3.622, 5.5], [4.709, 6.34, 5.5], [4.708, 8.155, 7.097], [7.847, 2.717, 7.097], [6.277, 5.436, 7.097], [-1.571, 8.155, 7.097], [1.568, 2.717, 7.097], [-0.002, 5.436, 7.097], [1.568, 8.155, 7.097], [4.708, 2.717, 7.097], [3.138, 5.436, 7.097], [0.0, 1.812, 8.917], [-1.57, 4.531, 8.917], [-3.139, 7.25, 8.917], [3.139, 1.812, 8.917], [1.57, 4.531, 8.917], [0.0, 7.25, 8.917], [6.279, 1.812, 8.917], [4.709, 4.531, 8.917], [3.139, 7.25, 8.917], [1.57, 0.906, 8.917], [0.0, 3.625, 8.917], [-1.57, 6.344, 8.917], [4.709, 0.906, 8.917], [3.139, 3.625, 8.917], [1.57, 6.344, 8.917], [7.848, 0.906, 8.917], [6.279, 3.625, 8.917], [4.709, 6.344, 8.917], [0.001, -0.0, 10.66], [-1.571, 2.716, 10.66], [-3.142, 5.439, 10.661], [3.141, 0.003, 10.66], [1.571, 2.716, 10.661], [0.0, 5.437, 10.661], [6.283, 0.001, 10.661], [4.71, 2.718, 10.659], [3.142, 5.435, 10.66], [-0.001, 1.809, 12.447], [-1.579, 4.531, 12.445], [-3.138, 7.257, 12.447], [3.144, 1.815, 12.459], [1.573, 4.524, 12.446], [0.007, 7.256, 12.445], [6.281, 1.812, 12.459], [4.71, 4.528, 12.461], [3.147, 7.246, 12.448], [1.572, 0.906, 12.461], [-0.003, 3.617, 12.447], [-1.574, 6.352, 12.444], [4.72, 0.91, 12.447], [3.142, 3.618, 12.448], [1.578, 6.341, 12.445], [7.855, 0.904, 12.461], [6.276, 3.627, 12.447], [4.71, 6.345, 12.459], [0.009, -0.002, 14.166], [-1.582, 2.732, 14.137], [-3.139, 5.462, 14.137], [3.174, 0.013, 14.132], [1.553, 2.718, 14.141], [-0.014, 5.439, 14.067], [6.305, -0.024, 14.138], [4.72, 2.716, 14.167], [3.128, 5.409, 14.136], [6.359, 3.926, 16.726], [3.309, 6.911, 16.734], [4.499, 10.087, 16.726], [0.225, 5.411, 16.934], [6.654, 7.376, 16.73], [-1.714, 11.562, 16.721], [0.344, 8.924, 16.728], [0.149, 10.853, 19.309], [2.269, 5.07, 19.338], [2.754, 8.613, 19.243], [8.246, 3.765, 19.308], [5.479, 6.076, 19.264], [6.316, 9.673, 19.224], [-0.617, 7.366, 19.309], [6.203, 4.239, 21.927], [3.512, 6.57, 21.927], [4.185, 10.065, 21.927], [0.148, 5.404, 21.927], [6.876, 7.735, 21.927], [-1.87, 11.231, 21.927], [0.821, 8.9, 21.927], [0.148, 10.842, 24.685], [2.166, 5.016, 24.685], [2.839, 8.512, 24.685], [8.221, 3.851, 24.685], [5.53, 6.181, 24.685], [6.203, 9.677, 24.685], [-0.524, 7.347, 24.685]]}, "work_of_adhesion_is_capped": "The calculated work to part is larger than the metal's own work of cohesion, so the work of adhesion is the latter. The work to part is the interface's, and a margin of under about 0.1 J/m² doesn't settle which would break first.", "run_times": ["search of a film's placings with PET-MAD (109 atoms): 50 s on 16 vCPUs (AMD EPYC).", "r²SCAN+rVV10 relaxation of a slab, 5 runs (28 to 109 atoms): 50 to 300 s each on 16 vCPUs (Intel Xeon)."]}